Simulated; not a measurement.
{"subject": "ZnSe with Br on 6.25% of the Se sites (1.4×10²¹ cm⁻³)", "series": ["Dopants on 6.25% of the Se sites of ZnSe (1.4×10²¹ cm⁻³)", "Br on Se in ZnSe"], "host": {"name": "ZnSe", "space_group": "F-43m", "conventional_vectors_ang": {"a": [5.667, 0.0, 0.0], "b": [0.0, 5.667, 0.0], "c": [0.0, 0.0, 5.667]}, "about": "Its lattice was relaxed beforehand in our DFT code, with r²SCAN.", "conduction_edge_at": "Γ", "valence_edge_at": "Γ"}, "cell": {"about": "One neutral dopant in a periodic cell with the undoped lattice, so the dopants form an ordered array, all of them substitutional, with no pairs, clusters or compensating defects. It doesn't show whether so much can be dissolved, or how much of it would be active in a real sample. In particular, one neutral dopant can't form a negative DX centre by taking another's electron.", "formula": "Zn16Se15Br", "nearest_dopants_apart_ang": 9.8, "vectors_ang": [[-5.667, 5.667, 5.667], [5.667, -5.667, 5.667], [5.667, 5.667, -5.667]]}, "structure": {"method": "r²SCAN in VASP 6.6.1 (our patched build), on a k-mesh of 3×3×3, through Γ, with our own optimiser. PBEsol first relaxed 6 starts with no symmetry in a cell of 64 atoms: the dopant on its site, with its neighbours moved out or in, with a bond broken in either of two ways, and shaken. r²SCAN then relaxed the lowest few there, each with the symmetry that it nearly had, and the best once more with no symmetry and a bond stretched. The lowest, and up to three others that might be lower at this concentration, were then relaxed in this cell. A form with less symmetry is taken only if it's lower by about 0.03 eV. In r²SCAN, a dopant whose valence differs from the replaced atom's began with a moment, and unless one is given lost it, or was lower without it. A hybrid's own relaxation, which wasn't run, might trap a carrier that this leaves free.", "site": "Se site, beside 4 Zn", "point_group": "-43m", "keeps_the_site's_symmetry": true, "dopant's_move_ang": 0.0, "bonds_ang": ["Zn 2.668", "Zn 2.668", "Zn 2.668", "Zn 2.668"], "the_replaced_atom's_bonds_ang": ["Zn 2.454", "Zn 2.454", "Zn 2.454", "Zn 2.454"], "atoms_near_the_dopant_ang": ["Br 0.000 0.000 0.000", "Zn -1.540 -1.540 -1.540", "Zn 1.540 1.540 -1.540", "Zn 1.540 -1.540 1.540", "Zn -1.540 1.540 1.540", "Se -0.021 -2.842 2.842", "Se -0.021 2.842 -2.842", "Se -2.842 -0.021 2.842", "Se 2.842 2.842 0.021", "Se 2.842 0.021 2.842", "Se -2.842 2.842 -0.021", "Se 0.021 2.842 2.842", "Se 0.021 -2.842 -2.842", "Se 2.842 -0.021 -2.842", "Se 2.842 -2.842 -0.021", "Se -2.842 0.021 -2.842", "Se -2.842 -2.842 0.021"]}, "lattice_strain": {"method": "r²SCAN in VASP 6.6.1 (our patched build): the doped cell's stress, less the undoped cell's and corrected for the plane waves' cutoff and the forces left on its atoms, over the host's stiffness. This is the strain that would free the cell, to first order, averaged over the dopant's orientations. It includes the free carriers' own effect. The bands below are at the undoped lattice, and the gap's further change is the undoped host's under this strain, in r²SCAN.", "known_error": "Against measured lattices, for 17 dopants in Si, Ge, diamond, GaAs, GaSb and two oxides, the median error in the strain over the dopants' density was 0.25 Å³, or 9%, with every sign right, which passed our check. In those oxides, Nb's in SrTiO₃ was 1% too large, and Sn's in In₂O₃ 37% too small. It has no layered host. ", "mean_linear_strain_percent": 0.771, "linear_strain_over_the_dopants'_density_ang3": 5.61, "gap's_further_change_eV": -0.099}, "bands": {"method": "Each method is a self-consistent run in VASP 6.6.1 (our patched build) on the structure above, with a Gaussian smearing of 0.08 eV and no spin–orbit coupling. Our own script unfolds its orbitals by projecting them on the host's Bloch states. A doped cell's band edge is where most of the weight of the host's edge state has gone, so the dopant's own states may lie in the gap beyond it. Where the dopant splits degenerate states, an edge or valley is the mean of those that fold onto one k-point of the cell. Changes are from the same cell with no dopant, and an edge's own shift is against the mean potential at the cores of the host's atoms beyond the dopant's neighbours. A share on an atom is that of the weight within all the atoms' spheres. Carriers count as free where over half of their orbital (or 35%, if that gives a whole number of them) lies on the host's few states nearest the edge, or nearly all on its nearest dozen, and the edge itself holds some. Two filled orbitals that share one such state evenly count as one. The plane waves reach 430 eV, with the PAW files Br_GW, Se_GW and Zn_GW. The undoped host's Fermi surface for that many carriers comes from fine k-meshes of its primitive cell, in the same method, at 0 K, and gives the rigid bands' values. The unfolded band's shift and slope at 4 pairs of k-points then give the values with the dopant, and those with the same carriers in a uniform background in its place. Those points lie away from the array's Bragg planes, on HSE06's surface for the nearest of 0.5, 1, 2 or 3 carriers in the cell. An ordered array also slows an orbital just by mixing in the host's states that it folds nearby, as a random alloy wouldn't. So the slope is divided by that which the same mixture of up to 14 of the nearest would have in the rigid bands. The Fermi level and the edges keep the array's repulsion between those states, except among nearly level ones, whose mean is taken. The optical mass is ne²/ε₀ωp², with ωp unscreened, so a measured plasma edge lies lower by about √ε∞. It has no enhancement by phonons. None of these functionals has the carriers' dynamical screening, which narrows a real doped crystal's gap, and only the hybrid has part of their exchange. The absorption edge is the lowest vertical transition that the carriers don't block, whether or not it's allowed, with no excitons or band tails. The band that holds no carriers is taken to shift as its edge does. The array folds host states near the conduction edge onto each other, and the dopant's self-consistent potential mixes them. The scattering potential is the root-mean-square matrix element between those that first become nearly level, about 1.25 eV from the edge and 1.11 Å⁻¹ apart, times the cell's volume. Where a second band is nearly level at the same wavevector, the mean includes the element with it too, which may be zero by symmetry. In the Born approximation the rate of scattering between them goes as its square. It isn't a mobility, and says nothing of scattering between other states. It's left out where the dopant mixes them strongly with further levels.", "known_error": "The masses missed our check against measured plasma energies: for 10 pairs of host and dopant, HSE06's median error was 32%, and the meta-GGAs' 19 to 34%. In HSE06, Mo in In₂O₃ got no mass, and counts as a miss. P in Ge was within 1%, Sn in In₂O₃ about 10% too light, C in GaAs 45% too heavy, and Nb in SrTiO₃ 65% too light. Two labs' masses for Al in ZnO themselves differ by a factor of 1.8. The rise of the absorption edge, or of the Fermi level over the valence edge, missed our check: for 10 donors in oxides and GaN, HSE06's was always above the measured one, by a median of 0.24 eV, or 82%, and the meta-GGAs' by 0.23 to 0.29 eV. It had the right order in 39 of the 41 pairs of one lab's samples that differ by over 0.05 eV. The gap's narrowing by carriers missed our check: for Si in β-Ga₂O₃ and Zn in GaAs, HSE06 gave only about 12% of that inferred from measurements, and the meta-GGAs about 5%. In our tests on F in ZnO and Al in Si, a cutoff of 620 eV with finer grids moved the meta-GGAs' change of gap, Fermi level and mass by at most 1%. For Al in 54 atoms of Si, a finer k-mesh moved HSE06's by 3%, 1% and under 1%. The array's shape matters. For 147 dopants in two shapes of cell, scaled to one concentration, r²SCAN's change of gap differed by a median of 0.012 eV (28% of it), and for one in ten by over 0.04 eV, or more than its own size. Between two shapes of cell, for 120 donors and acceptors in r²SCAN, the dopant's effect on the Fermi level differed by a median of 0.006 eV (2% of its depth), and for one in ten by over 0.04 eV (9%). Its effect on the mass differed by under 4% of the mass for nine in ten. ", "HSE06, a screened hybrid": {"k_mesh": "2×2×2, shifted off Γ", "spin": "It was run without spin.", "outcome": "Each dopant gives 1 free electron to the host's conduction band, or 1.4×10²¹ cm⁻³.", "undoped_gap_eV": 2.377, "gap_change_eV": -0.088, "conduction_edge": {"shift_eV": -0.219, "weight_kept_percent": 99, "on_the_dopant_percent": 2.3}, "valence_edge": {"shift_eV": -0.131, "weight_kept_percent": 95, "on_the_dopant_percent": 1.7}, "free_electrons": {"with_the_dopant": {"fermi_level_above_the_conduction_edge_eV": 1.461, "fermi_level_above_the_valence_edge_eV": 3.75, "absorption_edge's_rise_eV": 1.501, "optical_mass_in_electron_masses": 0.395, "unscreened_plasma_energy_eV": 2.19}, "undoped_in_a_uniform_background": {"gap_change_eV": -0.135, "fermi_level_above_the_conduction_edge_eV": 1.482, "absorption_edge's_rise_eV": 1.475, "optical_mass_in_electron_masses": 0.387, "unscreened_plasma_energy_eV": 2.21}, "undoped_with_rigid_bands": {"fermi_level_above_the_conduction_edge_eV": 1.405, "absorption_edge's_rise_eV": 1.533, "optical_mass_in_electron_masses": 0.395, "unscreened_plasma_energy_eV": 2.19, "states_at_the_fermi_level_per_eV_cm3": 5.7e+21}}, "band_at_the_fermi_surface": {"slope_over_the_undoped_band's": 1.0, "at_each_pair_of_k_points": [0.97, 0.97, 1.02, 1.02], "with_only_the_seven_nearest_put_down_to_the_array": 0.99, "with_the_array's_own_slowing": 0.96, "weight_kept_percent": 95, "on_the_dopant_percent": 3.5, "mostly_in_its_shell": "s", "on_the_replaced_atom_when_undoped_percent": 2.7}, "scattering_potential_for_electrons_eV_ang3": 27.0}, "r²SCAN, a meta-GGA": {"k_mesh": "6×6×6, shifted off Γ", "spin": "It was run without spin.", "outcome": "Each dopant gives 1 free electron to the host's conduction band, or 1.4×10²¹ cm⁻³.", "undoped_gap_eV": 1.85, "gap_change_eV": -0.001, "conduction_edge": {"shift_eV": -0.118, "weight_kept_percent": 99, "on_the_dopant_percent": 2.1}, "valence_edge": {"shift_eV": -0.117, "weight_kept_percent": 95, "on_the_dopant_percent": 1.7}, "free_electrons": {"with_the_dopant": {"fermi_level_above_the_conduction_edge_eV": 1.346, "fermi_level_above_the_valence_edge_eV": 3.194, "absorption_edge's_rise_eV": 1.468, "optical_mass_in_electron_masses": 0.414, "unscreened_plasma_energy_eV": 2.14}, "undoped_in_a_uniform_background": {"gap_change_eV": -0.029, "fermi_level_above_the_conduction_edge_eV": 1.354, "absorption_edge's_rise_eV": 1.448, "optical_mass_in_electron_masses": 0.406, "unscreened_plasma_energy_eV": 2.16}, "undoped_with_rigid_bands": {"fermi_level_above_the_conduction_edge_eV": 1.35, "absorption_edge's_rise_eV": 1.474, "optical_mass_in_electron_masses": 0.408, "unscreened_plasma_energy_eV": 2.16, "states_at_the_fermi_level_per_eV_cm3": 6e+21}, "rigid_bands'_change_with_spin_orbit_coupling": {"fermi_level's_depth_eV": 0.0, "optical_mass_percent": 0}}, "band_at_the_fermi_surface": {"slope_over_the_undoped_band's": 0.99, "at_each_pair_of_k_points": [0.97, 0.97, 0.99, 0.99], "with_only_the_seven_nearest_put_down_to_the_array": 0.98, "with_the_array's_own_slowing": 0.96, "weight_kept_percent": 96, "on_the_dopant_percent": 3.3, "mostly_in_its_shell": "s", "on_the_replaced_atom_when_undoped_percent": 2.7}, "scattering_potential_for_electrons_eV_ang3": 24.0}, "TASK, a meta-GGA made for band gaps": {"k_mesh": "6×6×6, shifted off Γ", "spin": "It was run without spin.", "outcome": "Each dopant gives 1 free electron to the host's conduction band, or 1.4×10²¹ cm⁻³.", "undoped_gap_eV": 2.808, "gap_change_eV": -0.035, "conduction_edge": {"shift_eV": -0.15, "weight_kept_percent": 99, "on_the_dopant_percent": 2.1}, "valence_edge": {"shift_eV": -0.115, "weight_kept_percent": 95, "on_the_dopant_percent": 1.5}, "free_electrons": {"with_the_dopant": {"fermi_level_above_the_conduction_edge_eV": 1.217, "fermi_level_above_the_valence_edge_eV": 3.99, "absorption_edge's_rise_eV": 1.309, "optical_mass_in_electron_masses": 0.433, "unscreened_plasma_energy_eV": 2.09}, "undoped_in_a_uniform_background": {"gap_change_eV": -0.075, "fermi_level_above_the_conduction_edge_eV": 1.226, "absorption_edge's_rise_eV": 1.278, "optical_mass_in_electron_masses": 0.425, "unscreened_plasma_energy_eV": 2.11}, "undoped_with_rigid_bands": {"fermi_level_above_the_conduction_edge_eV": 1.207, "absorption_edge's_rise_eV": 1.334, "optical_mass_in_electron_masses": 0.429, "unscreened_plasma_energy_eV": 2.1, "states_at_the_fermi_level_per_eV_cm3": 6.3e+21}}, "band_at_the_fermi_surface": {"slope_over_the_undoped_band's": 0.99, "at_each_pair_of_k_points": [0.97, 0.97, 1.0, 1.0], "with_only_the_seven_nearest_put_down_to_the_array": 0.98, "with_the_array's_own_slowing": 0.96, "weight_kept_percent": 96, "on_the_dopant_percent": 3.2, "mostly_in_its_shell": "s", "on_the_replaced_atom_when_undoped_percent": 2.7}, "scattering_potential_for_electrons_eV_ang3": 20.0}, "LAK, a meta-GGA made for gaps and bonding": {"k_mesh": "6×6×6, shifted off Γ", "spin": "It was run without spin.", "outcome": "Each dopant gives 1 free electron to the host's conduction band, or 1.4×10²¹ cm⁻³.", "undoped_gap_eV": 2.324, "gap_change_eV": -0.006, "conduction_edge": {"shift_eV": -0.119, "weight_kept_percent": 99, "on_the_dopant_percent": 2.3}, "valence_edge": {"shift_eV": -0.113, "weight_kept_percent": 95, "on_the_dopant_percent": 1.6}, "free_electrons": {"with_the_dopant": {"fermi_level_above_the_conduction_edge_eV": 1.227, "fermi_level_above_the_valence_edge_eV": 3.545, "absorption_edge's_rise_eV": 1.341, "optical_mass_in_electron_masses": 0.418, "unscreened_plasma_energy_eV": 2.13}, "undoped_in_a_uniform_background": {"gap_change_eV": -0.012, "fermi_level_above_the_conduction_edge_eV": 1.235, "absorption_edge's_rise_eV": 1.343, "optical_mass_in_electron_masses": 0.411, "unscreened_plasma_energy_eV": 2.15}, "undoped_with_rigid_bands": {"fermi_level_above_the_conduction_edge_eV": 1.238, "absorption_edge's_rise_eV": 1.358, "optical_mass_in_electron_masses": 0.411, "unscreened_plasma_energy_eV": 2.15, "states_at_the_fermi_level_per_eV_cm3": 6.2e+21}}, "band_at_the_fermi_surface": {"slope_over_the_undoped_band's": 0.98, "at_each_pair_of_k_points": [0.97, 0.97, 0.99, 0.99], "with_only_the_seven_nearest_put_down_to_the_array": 0.97, "with_the_array's_own_slowing": 0.93, "weight_kept_percent": 94, "on_the_dopant_percent": 3.6, "mostly_in_its_shell": "s", "on_the_replaced_atom_when_undoped_percent": 2.7}, "scattering_potential_for_electrons_eV_ang3": 28.0}, "agreement": "The methods agree on the number of free carriers. At the undoped lattice the gap narrows in HSE06 and TASK, and changes by no more than 0.01 eV in r²SCAN and LAK. Against the rigid bands', the optical mass changes by no more than 8% in HSE06, r²SCAN, TASK and LAK."}, "repeat_in_a_second_code": {"method": "This case was drawn to be run in PBEsol in both VASP and Quantum ESPRESSO 7.5 (PseudoDojo's norm-conserving potentials, at 90 Ry), on the same structure and k-points. That tests the programs and potentials, and not the functional or our unfolding, since both take VASP's weights. Nor are these strains predictions, as the atoms aren't at rest in PBEsol.", "gap_change_eV": {"VASP": 0.006, "Quantum ESPRESSO": 0.007}, "conduction_band's_slope_over_the_undoped_one's": {"VASP": 0.986, "Quantum ESPRESSO": 0.987, "difference_percent": 0}, "scattering_potential_for_electrons_eV_ang3": {"VASP": 24, "Quantum ESPRESSO": 23, "difference_percent": -4}, "linear_strain_over_the_dopants'_density_ang3": {"VASP": 5.76, "Quantum ESPRESSO": 5.82, "difference_percent": 1}}, "run_times": ["PBEsol bands of the doped cell in Quantum ESPRESSO (32 atoms): 653 s on 32 vCPUs (AMD EPYC).", "PBEsol bands of the undoped cell in Quantum ESPRESSO (32 atoms): 560 s on 32 vCPUs (AMD EPYC)."]}